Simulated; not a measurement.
{"formula": "Ca4LaO(BO3)3", "space_group": "Cm", "property": "the elastic constants, and the bulk, shear and Young's moduli", "method": {"name": "small strains, starting from the crystal as relaxed in vdW-DF3-opt2", "program": "VASP 6.6.1", "run_in": "vdW-DF3-opt2", "as_run": ["VASP strained the relaxed crystal, in vdW-DF3-opt2."], "in_general": "The cell is strained slightly along each independent direction, its atoms are relaxed, and the elastic constants are read from the stresses, in the ground state's own method and magnetic order. The moduli are Hill's means for a dense polycrystal at 0 K. They say how a perfect crystal gives at first, and nothing of when it yields or breaks. Our DFT code, VASP or ABINIT gives the forces and stresses, and our own scripts fit the constants to them. Outside our DFT code they also relax the atoms, and they correct VASP's stress for its cutoff."}, "notes": ["VASP strained the relaxed crystal, in vdW-DF3-opt2."], "values": {"bulk_modulus_in_GPa": 100, "shear_modulus_in_GPa": 40, "Young's_modulus_in_GPa": 105}, "structure": {"cell": {"a": 8.127, "b": 16.041, "c": 3.614, "beta": 101.32}, "sites": [["Ca", "4b", 0, 0.1142, 0], ["Ca", "4b", 0.1288, 0.318, 0.3367], ["La", "2a", 0.3535, 0, 0.6636], ["B", "2a", 0.7404, 0, 0.3755], ["B", "4b", 0.3137, 0.1955, 0.7583], ["O", "2a", 0.1725, 0, 0.0803], ["O", "2a", 0.5664, 0, 0.2744], ["O", "4b", 0.1595, 0.1687, 0.5584], ["O", "4b", 0.3236, 0.2704, 0.9497], ["O", "4b", 0.3256, 0.4248, 0.4253], ["O", "4b", 0.4569, 0.1479, 0.7613]], "relaxed_in": "vdW-DF3-opt2", "starting_structure": "a measured one from the Crystallography Open Database"}, "notes_on_the_results": {"notes": ["Elastic constants in GPa (atoms relaxed under strains of about 1%, x along a and y in the plane of a and b): C₁₁ = 155, C₁₂ = 66.8, C₁₃ = 83.7, C₂₂ = 162, C₂₃ = 65.6, C₃₃ = 156, C₄₄ = 31.3, C₅₅ = 39.1, C₆₆ = 46.7, C₁₅ = −2.0, C₂₅ = 0.8, C₃₅ = 5.3, C₄₆ = 5.9.", "A polycrystal, by Hill's mean: bulk modulus 100 GPa, shear modulus 39.7 GPa, Young's modulus 105 GPa, Poisson's ratio 0.33."]}, "run_times": {"this_calculation": ["The learned potential PET-OMat, finite-difference Hessian to precondition DFT's relaxation, 9 runs (18 atoms): 12 to 20 s each on 4 vCPUs, summing to 2.2 min.", "VASP, vdW-DF3-opt2 relaxation in a fixed cell for the elastic constants, 9 runs (18 atoms, 81 k-points): from 1.9 min (3 steps) to 9.8 min (6 steps) on 32 vCPUs, summing to 47 min.", "Together these used 25 vCPU-hours."]}}